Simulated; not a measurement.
{"formula": "Ba2Ca(BO3)2", "space_group": "C2/m", "property": "thermal expansion", "method": {"name": "the quasi-harmonic approximation to first order (Grüneisen's relation), by finite displacements in r²SCAN", "program": "The DFT code for the forces and stresses, with our own scripts for the phonons and their sums", "known_error": "In our test of r²SCAN on 31 insulators without moments, mostly simple and all bonded in three dimensions, the mean coefficient near 300 K was typically 9% from the measured one, and nine in ten were within 20%, while the seven whose axes were compared, all uniaxial, were typically 1 × 10⁻⁶/K off along an axis and 4 at worst, which a crystal that expands more may exceed."}, "notes": ["The phonons are frozen waves at 2 special wavevectors, in supercells of up to 22 atoms, with the crystal pulled and pushed by up to 0.8%.", "The modes and the stiffness are kept as at 0 K, so above 300 K a real crystal's coefficient usually rises further than these do.", "The full quasi-harmonic approximation, which lets the crystal soften as it swells, tends to overshoot in insulators. Here the full approximation takes each frequency as a straight line in the strain. In our test on seven cubic crystals, a fifth to a third of its rise over the first-order value came from that simplification.", "The listed modes are at the volume of 0 K, and their Grüneisen parameters are for pressure from all sides. A single mode's is less sure than a group's, above all at a low frequency.", "Left out are defects, melting and other changes of phase, and any anharmonicity beyond the modes' shift with strain.", "A mean coefficient is over the directions, and at one temperature unless a range is named. The bulk moduli are Reuss's bound. Those at 0 and 300 K are the static lattice's at those temperatures' volumes, so they have only the softening that comes from swelling. The modes are grouped by frequency, and their Grüneisen parameters are weighted by heat capacity. Those, the thermal pressures and any compliances are at the volume of 0 K with zero-point motion, and the mean coefficient is the thermal pressure over three times the modulus there.", "Wavevectors q are in the reciprocal axes of the conventional cell.", "The remaining notes are on the crystal's structure and ground state.", "The gap in r²SCAN is typically 20 to 30% too narrow, by our tests."], "structure": {"cell": {"a": 9.674, "b": 5.446, "c": 6.64, "beta": 119.52}, "sites": [["Ba", "4i", 0.2115, 0, 0.6843], ["Ca", "2a", 0, 0, 0], ["B", "4i", 0.4371, 0, 0.2449], ["O", "4i", 0.2771, 0, 0.1763], ["O", "8j", 0.0176, 0.2805, 0.2733]], "relaxed_in": "r²SCAN", "starting_structure": "a measured one from the Crystallography Open Database"}, "values": {"mean_linear_expansion_at_300_K_1e-6_per_K": 12.8, "expansion_by_axis_at_300_K_1e-6_per_K": {"a": 4.5, "b": 9.1, "c": 17.0}, "principal_expansions_at_300_K_1e-6_per_K": [4.0, 9.1, 25], "mean_linear_expansion_by_temperature_1e-6_per_K": {"100 K": 7.9, "200 K": 11.5, "300 K": 12.8, "400 K": 13.4, "500 K": 13.8, "700 K": 14.2, "1000 K": null, "1300 K": null}, "mean_linear_expansion_from_300_to_1000_K_1e-6_per_K": null, "fully_quasi_harmonic_expansion_at_300_K_1e-6_per_K": 13.9, "mean_gruneisen_parameter_at_300_K": 1.4, "mean_frequency_by_third_of_the_modes_cm-1": {"lowest": 122, "middle": 291, "highest": 914}, "gruneisen_parameter_by_third_of_the_modes": {"lowest": 1.8, "middle": 1.3, "highest": 0.3}, "part_of_mean_expansion_by_third_of_the_modes_1e-6_per_K": {"lowest": 7.6, "middle": 4.8, "highest": 0.3}, "thermal_pressure_at_300_K_MPa_per_K": 2.9, "zero_point_swelling_percent_of_volume": 0.79, "volume_at_300_K_Å3_per_atom": 14.06, "density_at_300_K_g_per_cm3": 4.64, "static_bulk_modulus_GPa": 79, "bulk_modulus_at_0_K_GPa": 76, "bulk_modulus_at_300_K_GPa": 73, "heat_capacity_at_constant_pressure_at_300_K_J_per_K_mol_atoms": 17.8, "specific_heat_at_300_K_J_per_g_K": 0.453, "calculated_wavevectors": [{"at": "q = (1, 0, 1/2)", "percent_of_zone": 50.0, "modes_as_cm-1_and_gruneisen_parameter": [[67, 3.7], [68, 1.9], [71, 3.2], [102, 1.2], [117, 1.2], [121, 0.8], [151, 1.6], [153, 2.0], [158, 2.6], [159, 2.8], [182, 0.38], [212, 1.5], [220, 0.56], [235, 0.95], [238, 1.56], [255, 2.24], [255, 1.16], [282, 1.64], [298, 1.17], [306, 1.91], [350, 1.42], [570, 0.32], [572, 0.27], [608, 0.37], [613, 0.38], [745, -0.11], [772, 0.06], [912, 0.39], [918, 0.41], [1186, 0.41], [1197, 0.43], [1229, 0.3], [1299, 0.37]]}, {"at": "q = (1/2, 1/2, 0)", "percent_of_zone": 50.0, "modes_as_cm-1_and_gruneisen_parameter": [[51, -1.1], [78, 3.1], [79, 2.0], [102, 2.2], [108, 2.3], [121, 2.1], [122, 1.1], [146, 1.9], [162, 1.6], [187, 1.87], [187, 1.44], [197, 0.84], [221, 1.49], [228, 0.86], [234, 0.68], [234, 1.68], [268, 1.75], [276, 1.26], [298, 2.0], [324, 1.87], [336, 1.2], [579, 0.32], [580, 0.31], [597, 0.33], [601, 0.38], [737, -0.14], [776, 0.06], [909, 0.4], [917, 0.42], [1197, 0.38], [1207, 0.39], [1215, 0.33], [1310, 0.39]]}]}, "measured": ["Measured: volume 13.76 Å³/atom (diffraction)."], "ground_state": {"method": "r²SCAN", "program": "dft", "energy_above_hull_meV_per_atom": 0, "magnetic_order": "none"}, "notes_on_the_results": {"notes": ["As a check, a set that samples the zone more coarsely (one special wavevector, in a supercell of 22 atoms) gives a mean coefficient of 13.5 × 10⁻⁶/K and a mean Grüneisen parameter of 1.48, both at 300 K. In one direction the two sets' coefficients differ by up to 1.8 × 10⁻⁶/K. Both sets were chosen by the learned potentials PET-OMAD and PET-MAD, which give 16.6 and 14.5 × 10⁻⁶/K for the mean coefficient at 300 K, on structures that the potentials relaxed and DFT didn't.", "By 1000 K its length in one direction has changed by over 1.7%, beyond which this first-order theory isn't trusted. At face value, and if the crystal stays solid, its mean coefficients in 10⁻⁶/K are 14.4 at 1000 K, 14.5 at 1300 K and an average of 13.9 from 300 to 1000 K, none of which is counted as a result.", "In the coarser set of wavevectors, the Grüneisen parameters of the groups of modes differ by up to 0.10, and their mean frequencies by up to 3%.", "Modes with a negative Grüneisen parameter cancel 2% of what the rest adds to the mean coefficient. In the coarser set that share is 0%.", "In so low a symmetry the expansion's principal directions needn't be the cell's axes. That of the lowest coefficient lies at 9° to a, 90° to b and 52° to c, and that of the highest at 81° to a, 90° to b and 38° to c. At the rate that holds at 300 K, β changes by −0.77° for each 1000 K.", "In DFT the crystal has no imaginary mode at the wavevectors that were calculated for these numbers, near the volume that zero-point motion gives it. It is stable throughout the zone in the learned potentials PET-OMAD and PET-MAD, on structures that the potentials relaxed and DFT didn't. But in the learned potential PET-OMat, which relaxes the structure in place of DFT, the crystal gives way to a deformation that keeps its symmetry. None of the distortions that DFT tried, which a separate search in learned potentials chose and which were frozen in with nothing relaxed, lowers its energy by as much as 0.3 meV per atom. If it has a very soft mode after all, so few wavevectors miss what that adds.", "A separate calculation of its harmonic spectrum, by frozen waves, found no imaginary mode at its own wavevectors."]}, "run_times": {"this_property": ["The learned potential PET-OMAD, relaxation, and quasi-harmonic phonons in supercells (11-atom unit cell): 1.9 min on 4 vCPUs (Intel Xeon).", "The learned potential PET-MAD, relaxation, and quasi-harmonic phonons in supercells (11-atom unit cell): 2.5 min on 4 vCPUs (Intel Xeon).", "The learned potential PET-OMat, relaxation and elastic constants (11 atoms): 14 s on 4 vCPUs (Intel Xeon).", "The learned potential PET-MAD, search for soft phonons and shears in small supercells, with nothing relaxed (11-atom unit cell, 6 irreducible q-points): 34 s on 4 vCPUs (Intel Xeon).", "The learned potential PET-OMat, search for soft phonons and shears in small supercells, with nothing relaxed (11-atom unit cell, 6 irreducible q-points): 33 s on 4 vCPUs (Intel Xeon).", "r²SCAN single point, 95 runs: from 14 s (22 atoms, 144 k-points) to 3.1 min (22 atoms, 30 k-points, 528 eV cutoff) on 4 vCPUs, summing to 92 min.", "r²SCAN single point, 271 runs: from 5 s (11 atoms, 144 k-points) to 51 s (22 atoms, 40 k-points) on 4 vCPUs, summing to 91 min.", "r²SCAN single point, 8 runs: from 4 s to 10 s (both of those: 22 atoms, 36 k-points, 537 eV cutoff) on 16 vCPUs, summing to 59 s.", "r²SCAN single point, 3 runs (22 atoms, 36 k-points, 537 eV cutoff): 2 to 3 s each on one H100 GPU, summing to 8 s.", "Together these used 13 vCPU-hours and 8 s of an H100."]}}